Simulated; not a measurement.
{"formula": "CuAl5", "space_group": "P4/mmm", "property": "optical response and colour of a metal", "method": {"name": "r²SCAN", "program": "dft", "known_error": "In our tests on 21 metals, its reflectance near 633 nm missed the measured one by 4 percentage points in the median, but by 19 to 28 in copper, TiN and AuAl₂, and in an earlier test by 38 in VN."}, "notes": ["The spectrum is that of independent particles, without local fields or spin–orbit coupling. The free electrons' damping isn't calculated, but taken as 0.1 eV. The transitions between bands are smeared by 0.1 eV, and their lifetimes, which would smooth peaks and dips, are left out.", "A reflectance is a flat surface's at normal incidence, and the colour is that of its mirror reflection in daylight. They and ε are means over polarisations. The film is free-standing and has that mean ε, and the sunlight is AM1.5G. The sphere is far smaller than the wavelength, and a value for a range is a mean over photon energy. The dip is the lowest clear local minimum from 390 to 750 nm, and its place is only rough.", "The lowest plasmon is taken as the first energy at which ε₁ rises through zero with an ε₂ under 2, or under 5 if that zero is sharp. The strongest peak of energy loss can lie far higher. Over 8 eV ε₁ often grazes zero, so the plasmon can be many eV wide, and another zero could have counted. Its energy hasn't been tested against measurement."], "structure": {"cell": {"a": 2.811, "c": 11.418}, "sites": [["Cu", "1a", 0, 0, 0], ["Al", "1d", 0.5, 0.5, 0.5], ["Al", "2g", 0, 0, 0.3246], ["Al", "2h", 0.5, 0.5, 0.1456]], "relaxed_in": "r²SCAN", "starting_structure": "a calculated one from the Alexandria database"}, "values": {"unscreened_plasma_energy_of_free_electrons_eV": 9.88, "least_unscreened_plasma_energy_over_polarisations_eV": 8.89, "polarisation_of_plasmon_and_onset": "across c", "lowest_plasmon_eV": 16.26, "interband_onset_eV": null, "reflectance_percent": {"450 nm": 85, "550 nm": 83, "633 nm": 78, "650 nm": 78}, "permittivity_at_633_nm": {"ε1": -30, "ε2": 38}, "dip_in_reflectance": {"wavelength_nm": 650, "reflectance_percent": 78}, "interband_ε2": {"0.5 eV": 214, "0.75 eV": 85, "1 eV": 38, "1.25 eV": 30, "1.5 eV": 24, "2 eV": 37, "3 eV": 10, "5 eV": 2.5}, "plasmonic_quality_−ε1/ε2_at_633_nm": 0.79, "colour_CIELAB": {"L*": 93, "a*": -2, "b*": -2, "C*": 3}, "sunlight_absorbed_by_an_opaque_piece_percent": 13, "daylight_through_a_10_nm_film_percent": 8, "width_of_hyperbolic_range_eV": 0.0, "absorption_of_a_small_sphere_in_water_um2_per_um3": {"400 to 700 nm": 4.4, "700 to 1350 nm": 1.3}, "mean_interband_ε2_from_800_to_2500_nm": 63}, "ground_state": {"method": "r²SCAN", "program": "dft", "energy_above_hull_meV_per_atom": 50, "magnetic_order": "none"}, "notes_on_the_results": {"notes": ["The free electrons' plasma energy is 9.88 eV (10.3 across c and 8.9 along c). The plasmon is given for light polarised across c, where the crystal conducts best. With the transitions between bands, the lowest plasmon lies at 16.26 eV, where that polarisation's ε₁ rises through zero and ε₂, with the free electrons' part, is 0.18.", "Up to 8 eV, the mean ε₂ of the transitions between bands has a local peak of 37 at 2.0 eV. For light polarised across c, the ε₂ of the transitions between bands is already over 1 at 0.3 eV, the lowest energy that is looked at, so no onset is given. A clear window, in which it stays under 1 just above the plasmon, is looked for only where the plasmon lies under 5 eV.", "The absorption of a small sphere of it in water has no strong, clear peak between 0.5 and 5 eV, but rises to 50 μm² per μm³ by 5 eV. The sphere's plasmon needs ε₁ near −3.5 and a small ε₂."]}, "run_times": {"this_property": ["r²SCAN single point with independent-particle optics (6 atoms, 676 k-points, 338-point k-mesh for the optics, 49 bands, k·p interpolation between the k-points): 64 s on 4 vCPUs (AMD EPYC)."]}}